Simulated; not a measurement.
{"formula": "Y3Pd3Cu2", "space_group": "Cmcm", "property": "electric field gradients and quadrupole couplings", "method": {"name": "r²SCAN", "program": "our DFT code", "known_error": "In our tests on 74 crystals, 83 quadrupole couplings of various elements lay typically 10% from the measured ones, and within 25% four times in five, though small ones can be far off."}, "notes": ["The gradients are for atoms at rest. Vzz is the tensor's principal value of largest size. A coupling is the size of eQVzz/h, for the isotope's tabulated quadrupole moment Q (Stone, IAEA, INDC(NDS)-0833, 2021). A site's number counts its element's sites in the structure's order."], "caution": "Some of these results are doubtful; see the notes after them.", "structure": {"cell": {"a": 4.013, "b": 10.13, "c": 15.425}, "sites": [["Y", "4c", 0, 0.1519, 0.25], ["Y", "8f", 0, 0.4287, 0.1034], ["Pd", "4c", 0, 0.8685, 0.25], ["Pd", "8f", 0, 0.1324, 0.0334], ["Cu", "8f", 0, 0.2794, 0.6128]], "relaxed_in": "r²SCAN", "starting_structure": "a calculated one from the Alexandria database"}, "values": {"sites": {"Y1": {"Vzz_1e21_V_per_m2": -0.58, "asymmetry": 0.2}, "Y2": {"Vzz_1e21_V_per_m2": 2.85, "asymmetry": 0.87}, "Pd1": {"Vzz_1e21_V_per_m2": -7.79, "asymmetry": 0.13, "isotope": "105Pd", "quadrupole_coupling_size_MHz": 124, "highest_NQR_line_MHz": 37.2}, "Pd2": {"Vzz_1e21_V_per_m2": -5.19, "asymmetry": 0.01, "isotope": "105Pd", "quadrupole_coupling_size_MHz": 82.8, "highest_NQR_line_MHz": 24.8}, "Cu": {"Vzz_1e21_V_per_m2": 4.69, "asymmetry": 0.62, "Vzz_axis": "at 83° to its shortest bond (to Pd)", "isotope": "63Cu", "quadrupole_coupling_size_MHz": 25.0, "highest_NQR_line_MHz": 13.3}}}, "ground_state": {"method": "r²SCAN", "program": "our DFT code", "energy_above_hull_meV_per_atom": 50, "magnetic_order": "none"}, "notes_on_the_results": {"notes": ["By Löwdin's projections, Cu's d orbitals hold 9.73 electrons, and dxy + dx²−y² − (dxz + dyz)/2 − dz² is +0.01, with z along the axis of Vzz. These counts move charge from anions to cations, so they compare only between sites with like neighbours, and to about 0.03 electron. A positive imbalance makes Vzz more positive, but uneven p orbitals, which aren't counted, often outweigh it.", "The gradient at Pd1 and Pd2 is what is left of large parts that cancel. In our repeats of gradients over 0.3 × 10²¹ V/m² that passed our other checks, our DFT code's and VASP's sizes differed by over a quarter at 3 of 36 sites of Pd and 12 of 55 of Pt.", "At Y1, Y2, Pd1 and Pd2, a coarser mesh of k-points may change the gradient by up to a quarter, or by 0.04 × 10²¹ V/m² where it is small.", "Where the asymmetry is near 1, Vzz's sign and axis say little."]}, "run_times": {"this_property": ["Our DFT code, r²SCAN single point with electric field gradients, 2 runs (16 atoms): 30 s (300 k-points) and 62 s (768 k-points) on 16 vCPUs (Intel Xeon).", "Our DFT code, r²SCAN single point (16 atoms, 300 k-points): 23 s on 16 vCPUs (AMD EPYC).", "Together these used 31 vCPU-minutes."]}}